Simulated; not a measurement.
{"formula": "LaNi3Pd2", "space_group": "P6/mmm", "property": "magnetic ground state among collinear orders", "method": {"name": "r²SCAN", "program": "dft", "known_error": "On metals of V to Ni other than oxides and halides in our tests, it told rightly whether a magnet has a net moment or is an antiferromagnet in 82 of 96, made strong magnets' net moments 14% too large on average, and gave moments to 13 of 22 that have no magnetic order. Its competing phases and elements may have used any of our builds. Put on one zero, their energies agreed within 0.13 meV per atom in nine of ten, but about one magnetic run in fifty ended in another state."}, "notes": ["The moments are spins alone, and a site's is that within a sphere whose radius is about 0.4 of its atom's shortest bond.", "Moments that are too large can reverse the polarisation's sign, as they do in iron.", "In our tests r²SCAN made most magnetic metals' net moments too large, a few by over half. A weak moment can be several times too large, and even a large one may not be real."], "caution": "Some of these results are doubtful; see the notes after them.", "structure": {"cell": {"a": 5.121, "c": 4.218}, "sites": [["La", "1a", 0, 0, 0], ["Ni", "3g", 0.5, 0, 0.5], ["Pd", "2c", "1/3", "2/3", 0]], "relaxed_in": "r²SCAN", "starting_structure": "a calculated one from the Open Quantum Materials Database"}, "values": {"magnetic_order": "ferromagnetic", "kind_of_order_is_decided_in_this_method": true, "net_moment_μB_per_formula_unit": 1.67, "magnetisation_T": 0.2, "site_moments_μB": {"La": -0.07, "Ni": 0.63, "Pd": 0.09}, "spin_polarisation_at_fermi_level_percent": -59, "list_of_orders": [{"order": "parallel spins", "energy_meV_per_magnetic_atom": 0}, {"order": "spins opposed in none of the Ni–Ni pairs at 2.56 Å, all at 4.22 Å and none at 5.12 Å", "energy_meV_per_magnetic_atom": 14.1}, {"order": "spins opposed in none of the Ni–Ni pairs at 2.56 Å, all at 4.22 Å and 2/3 at 5.12 Å (0.6 μB on only 2/3 of the Ni)", "energy_meV_per_magnetic_atom": 35}, {"order": "spins opposed in 1/3 of the Ni–Ni pairs at 2.56 Å, none at 4.22 Å and 2/3 at 5.12 Å (0.5 μB on Ni)", "energy_meV_per_magnetic_atom": 41}]}, "ground_state": {"method": "r²SCAN", "program": "dft", "energy_above_hull_meV_per_atom": 87}, "notes_on_the_results": {"notes": ["By their coarse meshes of k-points, the list's energies can be several meV off.", "The polarisation is averaged over about 0.1 eV, and is negative since it favours the minority spin.", "This is the lowest state found from nine collinear starts. The list's distances and energies, per Ni, are from rougher runs with fewer k-points, on the structure relaxed from parallel spins. With the two compared states relaxed and with the full k-points, the best other state lies 13.7 meV per Ni higher. The list leaves out further states, from +51 up."]}}